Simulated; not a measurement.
{"formula": "RbCoZnH6", "space_group": "P312", "property": "effective masses", "method": {"name": "r²SCAN without spin–orbit coupling or phonons, as the bare bands' conductivity masses, averaged over each edge's carriers at 300 K", "program": "The DFT code and BoltzTraP2 26.3.1"}, "notes": ["A carrier's mass is the harmonic mean over directions.", "The distance to the next band is the least at one k-point, among the states within 0.1 eV of the edge.", "Coordinates of k are in the reciprocal axes of the conventional cell.", "The remaining notes are on the crystal's structure and ground state.", "The gap in r²SCAN is typically 20 to 30% too narrow, by our tests."], "caution": "Some of these results are doubtful; see the notes after them.", "values": {"electron_mass_mₑ": 1.6, "electron_masses_by_direction_mₑ": {"in the ab plane": 1.4, "along c": 2.6}, "electron_density_of_states_mass_mₑ": 2.9, "effective_density_of_conduction_states_at_300_K_per_cm3": 1.3e+20, "conduction_bottom_at": "near k = (0.33, 0.33, 0.38)", "distance_to_the_next_conduction_band_eV": 1.71, "hole_mass_mₑ": 7.5, "hole_masses_by_direction_mₑ": {"in the ab plane": 5.8, "along c": 18}, "hole_density_of_states_mass_mₑ": 7.0, "effective_density_of_valence_states_at_300_K_per_cm3": 4.6e+20, "valence_top_at": "near k = (0, 0, 0.29)", "distance_to_the_next_valence_band_eV": 0.0}, "structure": {"cell": {"a": 4.454, "c": 5.958}, "sites": [["Rb", "1a", 0, 0, 0], ["Co", "1d", "1/3", "2/3", 0.5], ["Zn", "1f", "2/3", "1/3", 0.5], ["H", "6l", 0.0517, 0.4, 0.3439]], "relaxed_in": "r²SCAN", "starting_structure": "a calculated one from the Alexandria database"}, "ground_state": {"method": "r²SCAN", "program": "dft", "energy_above_hull_meV_per_atom": 0, "magnetic_order": "none"}, "notes_on_the_results": {"on_the_method": {"known_error": "We have no test on bands as narrow as its holes', whose masses depend strongly on the functional, and whose real carriers often hop as small polarons."}}, "run_times": {"this_property": ["r²SCAN single point with band energies, 3 runs (9 atoms, 81 k-points): from 7 s (bands at 2 k-points) to 23 s (bands at 223 k-points) on 4 vCPUs (Intel Xeon), summing to 40 s.", "r²SCAN single point with band energies, 3 runs (9 atoms, 81 k-points): from 6 s (bands at 257 k-points) to 13 s (bands at 320 k-points) on 16 vCPUs (Intel Xeon), summing to 26 s.", "BoltzTraP2, band interpolation and Boltzmann transport (9 atoms, 4 bands, 509 irreducible k-points): 12 s on 4 vCPUs (AMD EPYC).", "Together these used 10 vCPU-minutes."]}}